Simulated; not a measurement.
{"property": "hyperfine couplings of a paramagnetic defect, as ESR and ENDOR would see them", "host": "silicon", "formula": "Si", "defect": "S on a site of Si next to Zn on a site of Si", "symbol": "S_Si–Zn_Si", "charge": 1, "spin_S": "1/2", "method": "Every coupling is calculated by DFT, and not measured, in the plane-wave PAW program VASP 6.6.1 (a patched build), with the tensors as in Szász, Hornos, Marsman and Gali (Phys. Rev. B 88, 075202). Each is under its method's name: the screened hybrid HSE06; DD-PBE0, an unscreened hybrid with a share of 1/ε∞ = 0.089 of exact exchange (with ε∞ from HSE06 in our DFT code); the meta-GGA r²SCAN; or the GGA PBEsol. With less exact exchange a trapped carrier tends to spread further. The cell has 216 sites, on r²SCAN's lattice from our DFT code, with the Γ point alone, a cutoff of 400 eV and the PAW files S_GW, Si_GW and Zn_GW. The starting structure and the spin came from an earlier search over sites, shapes and spins, in r²SCAN and HSE06 in our DFT code. That state was first relaxed more tightly in HSE06 in that program. HSE06 relaxed it at that spin, aiming at forces under 0.05 eV/Å. Each method was then made self-consistent at that one structure and spin, from HSE06's orbitals. To show the one k-point's error, which is probably smaller in the hybrids, PBEsol was also run on a 2×2×2 Monkhorst–Pack mesh. It leaves out the frozen core's polarisation at S, Si and Zn. The calculation is scalar-relativistic, with no spin–orbit coupling, and so has no g shift and no orbital term. It has no vibrations either. Nuclear spins, moments and abundances are from EasySpin's table, after Stone (IAEA INDC(NDS)-0658 and 0650). For Zn the quadrupole moment is from Stone's later table (INDC(NDS)-0833).", "lab_check": "For nuclei other than transition-metal guests' own, the method passed its check against 73 measured couplings of 45 centres: HSE06's median error in a coupling's size was 7%, with 65 within 30%. DD-PBE0's was 7%, r²SCAN's 10% and PBEsol's 19%. HSE06's median error in 16 measured quadrupole couplings' sizes was 8%, and 58 of 71 centres had the point group of their source's model. Signs weren't checked, and many of the measured values were read from abstracts or from others' tables. Another 8 measured centres have no finished calculation.", "known_error": "In tests in HSE06 on a few centres, the largest coupling of the atom with the most spin changed by up to 7% in a cell twice as large (5 centres, in SiC, AlN, Si₃N₄ and HfO₂), by up to 3% with a higher cutoff and finer grids (9 centres), and by under 1% when relaxed further (10). In the first two of those tests, weaker couplings changed by up to 11% and 6%. All of those were at the Γ point. For five more centres in smaller cells of InGaZnO₄, In₂O₃ and ZnO, three of them at a mean-value point, the higher cutoff and finer grids changed none by over 4%. In narrower gaps the spin reaches further, and the errors are larger: for Se⁺ in Si, in PBEsol, 512 sites on a mesh changed the nearest Si's coupling by about 20%, and a weaker one by over a factor of two. Each PAW file was tested on a few small radicals or free ions, against all-electron X2C in PySCF in the same functional, with the coupling's operator by our own code. Each isotope below has VASP's error in a for the worst test with s-like spin, and for the worst with pure p or d spin, whose a comes from polarisation alone, where there was such a test. Those errors are percentages of the all-electron HSE06 value, and a positive one lies on the side away from zero. With p or d spin, much of r²SCAN's and PBEsol's difference from HSE06 in a is this error in the core's treatment, so b and the atoms' spins compare the functionals more fairly. The field gradients weren't tested in that way. Quadrupole couplings of B, Zn, Ga, Ge and In may be somewhat off. Searching 61 defects again, with three times the random moves, found a lower state at 7 of their 183 stable charges (4%).", "definitions": "Couplings are for H = S·A·I, with the state's whole spin S, and include the sign of the isotope's magnetic moment. The isotropic part a is the contact term. The axial part b is half of the dipolar principal value of largest size, so an axial tensor has a + 2b along its axis and a − b across it. At g = 2, 28.0 MHz splits a line by 1 mT. Vzz is the electric field gradient's principal value of largest size, and η is |Vxx − Vyy|/|Vzz|. In the methods other than HSE06, b and Vzz are from the principal values whose axes lie nearest to HSE06's. An atom's spin is the net spin, in electrons, of all the space that is nearer to it than to any other atom, so a vacancy's is shared among its neighbours. The parts by angular momentum are those within its PAW sphere, which misses much of a diffuse orbital and can take in some of a neighbour's. Places are in Å from the defect's middle. They and the axes are in the Cartesian frame of the primitive cell below. A small v is a vacancy.", "notes": ["In HSE06 16% of the net spin lies on the half of the cell's atoms that are furthest from the defect and from its main spins, so its couplings probably depend on the cell's size.", "In PBEsol on the mesh a level is partly filled, or a filled one lies above an empty one, so there the state isn't a gapped ground state at this spin.", "The energy changes little in HSE06 as the spin is shared otherwise among its atoms, so a real centre may share it otherwise, or show an average."], "structure_in_HSE06": {"in_words": "One S lies on a 4-fold site of Si, with 3 Si at 2.34 to 2.35 Å and 1 Zn at 2.60 Å. One Zn lies on a 4-fold site of Si, with 3 Si at 2.35 to 2.46 Å and 1 S at 2.60 Å. Those two atoms are 2.60 Å apart.", "atoms_as_element_x_y_z_spin": ["S -0.78 0.74 0.74 0.01", "Zn 0.78 -0.74 -0.74 0.12", "Si -2.07 2.05 -0.70 0.00", "Si -2.08 -0.70 2.05 0.00", "Si 0.67 2.05 2.05 0.00", "Si 2.02 0.69 -2.14 0.05", "Si 2.02 -2.14 0.69 0.05", "Si -0.71 -2.12 -2.12 0.23"]}, "spin_on_all_atoms_by_element": {"HSE06": {"S": 0.01, "Si": 0.88, "Zn": 0.12}, "DD-PBE0": {"S": 0.01, "Si": 0.9, "Zn": 0.1}, "r²SCAN": {"S": 0.01, "Si": 0.9, "Zn": 0.09}, "PBEsol": {"S": 0.01, "Si": 0.92, "Zn": 0.08}, "PBEsol on the mesh": {"S": 0.01, "Si": 0.91, "Zn": 0.09}}, "isotopes": {"⁶⁷Zn": {"I": "5/2", "γ/2π_MHz/T": 2.669, "Q_barn": 0.122, "natural_abundance_percent": 4.1, "tests_on_radicals": {"with s-like spin": {"all_electron_a_in_HSE06_MHz": 577, "VASP's_error_percent": {"HSE06": -2, "r²SCAN": -1, "PBEsol": 0}}, "VASP's_error_in_b_in_HSE06_percent": 3}}, "³³S": {"I": "3/2", "γ/2π_MHz/T": 3.272, "Q_barn": -0.0678, "natural_abundance_percent": 0.76, "tests_on_radicals": {"with s-like spin": {"all_electron_a_in_HSE06_MHz": 230, "VASP's_error_percent": {"HSE06": 1, "r²SCAN": -3, "PBEsol": 3}}, "with pure p spin": {"all_electron_a_in_HSE06_MHz": 34.3, "VASP's_error_percent": {"HSE06": -1, "r²SCAN": -18, "PBEsol": 18}}, "VASP's_error_in_b_in_HSE06_percent": 0}}, "²⁹Si": {"I": "1/2", "γ/2π_MHz/T": -8.465, "natural_abundance_percent": 4.6832, "tests_on_radicals": {"with s-like spin": {"all_electron_a_in_HSE06_MHz": -416, "VASP's_error_percent": {"HSE06": 1, "r²SCAN": -5, "PBEsol": 2}}, "with pure p spin": {"all_electron_a_in_HSE06_MHz": -145, "VASP's_error_percent": {"HSE06": 3, "r²SCAN": -15, "PBEsol": 8}}, "VASP's_error_in_b_in_HSE06_percent": -1}}}, "about_the_shells": "No symmetry was imposed on the runs. The approximate point group has those of the crystal's operations that keep the nearby atoms within 0.07 Å (0.2 Å in a flexible network, if its bonds match), and the main spins and their couplings within 15%, in HSE06 or on a mesh if one was run. Spins and tensors are averaged over it, since the supercell and its k-point often have less symmetry than the defect. Where they split like nuclei by more than that, the group found is too low. A shell is the nuclei of one element that lie about as far from the defect's middle and whose principal values match within about 5% of the largest, by symmetry or by chance. Its values are their mean, and its place, neighbours and axis are those of one of them. Only the defect's own atoms, those with the most spin and the most strongly coupled are given, and none that lies nearly as close to the defect's image in the next cell. The values are for one frozen structure, whose spin can be gathered on fewer atoms than ESR finds. A real centre that hops or tunnels between like distortions shows their average, and one on another of the host's sites may differ.", "approximate_point_group": "Cs", "shells": [{"nucleus": "⁶⁷Zn", "count": 1, "role": "the defect's own", "place_Å": "0.78 -0.74 -0.74", "from_the_nearest_atom_with_the_most_spin_Å": 2.46, "neighbours": "3 Si at 2.35 to 2.46 Å and 1 S at 2.60 Å", "spin_on_each_atom": {"HSE06": 0.12, "DD-PBE0": 0.097, "r²SCAN": 0.094, "PBEsol": 0.076, "PBEsol on the mesh": 0.086}, "spin_in_its_sphere_in_HSE06": {"s": -0.004, "p": 0.059, "d": 0.008}, "isotropic_a_MHz": {"HSE06": -23.9, "DD-PBE0": -14.6, "r²SCAN": -13.7, "PBEsol": -5.19, "PBEsol on the mesh": -6.15}, "axial_b_MHz": {"HSE06": 10.3, "DD-PBE0": 8.32, "r²SCAN": 8.14, "PBEsol": 6.38, "PBEsol on the mesh": 4.88}, "principal_values_in_HSE06_MHz": [-35.1, -33.3, -3.24], "axis_of_b_in_HSE06": "0.79 0.43 0.43", "quadrupole_coupling_eQVzz/h_MHz": {"HSE06": -33.4, "DD-PBE0": -31.0, "r²SCAN": -31.0, "PBEsol": -28.4, "PBEsol on the mesh": -24.4}, "η_in_HSE06": 0.86}, {"nucleus": "³³S", "count": 1, "role": "the defect's own", "place_Å": "-0.78 0.74 0.74", "from_the_nearest_atom_with_the_most_spin_Å": 4.05, "neighbours": "3 Si at 2.34 to 2.35 Å and 1 Zn at 2.60 Å", "spin_on_each_atom": {"HSE06": 0.005, "DD-PBE0": 0.006, "r²SCAN": 0.006, "PBEsol": 0.006, "PBEsol on the mesh": 0.005}, "spin_in_its_sphere_in_HSE06": {"p": 0.002, "d": 0.001}, "isotropic_a_MHz": {"HSE06": -1.83, "DD-PBE0": -1.14, "r²SCAN": -0.23, "PBEsol": -0.57, "PBEsol on the mesh": -0.99}, "axial_b_MHz": {"HSE06": 0.56, "DD-PBE0": 0.59, "r²SCAN": 0.58, "PBEsol": 0.65, "PBEsol on the mesh": 0.27}, "principal_values_in_HSE06_MHz": [-2.52, -2.26, -0.72], "axis_of_b_in_HSE06": "0.74 0.48 0.48", "quadrupole_coupling_eQVzz/h_MHz": {"HSE06": 17.3, "DD-PBE0": 17.0, "r²SCAN": 17.0, "PBEsol": 16.2, "PBEsol on the mesh": 15.9}, "η_in_HSE06": 0.01}, {"nucleus": "²⁹Si", "count": 1, "role": "the one with the most spin in HSE06", "place_Å": "-0.71 -2.12 -2.12", "neighbours": "3 Si at 2.34 Å and 1 Zn at 2.46 Å", "spin_on_each_atom": {"HSE06": 0.227, "DD-PBE0": 0.175, "r²SCAN": 0.17, "PBEsol": 0.129, "PBEsol on the mesh": 0.116}, "spin_in_its_sphere_in_HSE06": {"s": 0.01, "p": 0.094, "d": 0.002}, "isotropic_a_MHz": {"HSE06": -71.1, "DD-PBE0": -53.4, "r²SCAN": -63.6, "PBEsol": -44.5, "PBEsol on the mesh": -36.7}, "axial_b_MHz": {"HSE06": -30.9, "DD-PBE0": -23.7, "r²SCAN": -23.0, "PBEsol": -17.3, "PBEsol on the mesh": -14.8}, "principal_values_in_HSE06_MHz": [-133, -40.6, -39.7], "axis_of_b_in_HSE06": "0.62 0.56 0.56"}, {"nucleus": "²⁹Si", "count": 2, "place_Å": "2.02 -2.14 0.69", "from_the_nearest_atom_with_the_most_spin_Å": 3.92, "neighbours": "3 Si at 2.32 to 2.35 Å and 1 Zn at 2.36 Å", "spin_on_each_atom": {"HSE06": 0.049, "DD-PBE0": 0.042, "r²SCAN": 0.04, "PBEsol": 0.034, "PBEsol on the mesh": 0.048}, "spin_in_its_sphere_in_HSE06": {"s": 0.002, "p": 0.02, "d": 0.002}, "isotropic_a_MHz": {"PBEsol": -8.05}, "axial_b_MHz": {"HSE06": -6.78, "DD-PBE0": -5.63, "r²SCAN": -5.43, "PBEsol": -4.42, "PBEsol on the mesh": -5.65}, "principal_values_in_HSE06_MHz": [-26.3, -6.52, -5.48], "axis_of_b_in_HSE06": "0.75 -0.27 0.60"}, {"nucleus": "²⁹Si", "count": 2, "place_Å": "3.40 -0.75 2.00", "from_the_nearest_atom_with_the_most_spin_Å": 5.98, "neighbours": "4 Si at 2.35 to 2.36 Å", "spin_on_each_atom": {"HSE06": 0.032, "DD-PBE0": 0.03, "r²SCAN": 0.029, "PBEsol": 0.026, "PBEsol on the mesh": 0.024}, "spin_in_its_sphere_in_HSE06": {"s": 0.001, "p": 0.014, "d": 0.001}, "isotropic_a_MHz": {"HSE06": -9.4, "DD-PBE0": -7.67, "r²SCAN": -11.5, "PBEsol": -7.59, "PBEsol on the mesh": -6.65}, "axial_b_MHz": {"HSE06": -4.73, "DD-PBE0": -4.33, "r²SCAN": -4.32, "PBEsol": -3.76, "PBEsol on the mesh": -2.83}, "principal_values_in_HSE06_MHz": [-18.9, -4.92, -4.42], "axis_of_b_in_HSE06": "0.69 0.46 0.56"}, {"nucleus": "²⁹Si", "count": 2, "place_Å": "-3.41 -4.80 -2.07", "from_the_nearest_atom_with_the_most_spin_Å": 3.8, "neighbours": "4 Si at 2.35 to 2.37 Å", "spin_on_each_atom": {"HSE06": 0.031, "DD-PBE0": 0.027, "r²SCAN": 0.027, "PBEsol": 0.023, "PBEsol on the mesh": 0.021}, "spin_in_its_sphere_in_HSE06": {"s": 0.001, "p": 0.014, "d": 0.001}, "isotropic_a_MHz": {"HSE06": -8.65, "DD-PBE0": -6.83, "r²SCAN": -10.6, "PBEsol": -6.59, "PBEsol on the mesh": -5.79}, "axial_b_MHz": {"HSE06": -4.74, "DD-PBE0": -4.13, "r²SCAN": -4.08, "PBEsol": -3.41, "PBEsol on the mesh": -2.85}, "principal_values_in_HSE06_MHz": [-18.1, -4.12, -3.69], "axis_of_b_in_HSE06": "0.64 0.60 0.48"}, {"nucleus": "²⁹Si", "count": 1, "place_Å": "-0.67 -4.80 -4.80", "from_the_nearest_atom_with_the_most_spin_Å": 3.79, "neighbours": "4 Si at 2.36 to 2.37 Å", "spin_on_each_atom": {"HSE06": 0.028, "DD-PBE0": 0.025, "r²SCAN": 0.025, "PBEsol": 0.022, "PBEsol on the mesh": 0.019}, "spin_in_its_sphere_in_HSE06": {"s": 0.001, "p": 0.013, "d": 0.001}, "isotropic_a_MHz": {"HSE06": -8.65, "DD-PBE0": -7.03, "r²SCAN": -10.5, "PBEsol": -6.73, "PBEsol on the mesh": -5.59}, "axial_b_MHz": {"HSE06": -4.31, "DD-PBE0": -3.89, "r²SCAN": -3.86, "PBEsol": -3.33, "PBEsol on the mesh": -2.65}, "principal_values_in_HSE06_MHz": [-17.3, -4.44, -4.25], "axis_of_b_in_HSE06": "0.59 0.57 0.57"}, {"nucleus": "²⁹Si", "count": 1, "place_Å": "0.70 -3.44 -3.44", "from_the_nearest_atom_with_the_most_spin_Å": 2.34, "neighbours": "4 Si at 2.34 to 2.37 Å", "spin_on_each_atom": {"HSE06": 0.013, "DD-PBE0": 0.013, "r²SCAN": 0.011, "PBEsol": 0.014, "PBEsol on the mesh": 0.012}, "spin_in_its_sphere_in_HSE06": {"s": -0.001, "p": 0.003, "d": 0.003}, "isotropic_a_MHz": {"HSE06": 5.45, "DD-PBE0": 3.59, "r²SCAN": 1.96, "PBEsol": 1.47, "PBEsol on the mesh": 1.16}, "axial_b_MHz": {"HSE06": -2.02, "DD-PBE0": -1.93, "r²SCAN": -1.8, "PBEsol": -1.75, "PBEsol on the mesh": -1.34}, "principal_values_in_HSE06_MHz": [8.1, 6.86, 1.4], "axis_of_b_in_HSE06": "0.31 0.67 0.67"}], "agreement_between_methods": {"about": "Each is against HSE06. The overlap is 1 − Σ|s − s′|/Σ(|s| + |s′|) over all atoms, and is 1 where their spins are the same. The counts and the mean are over the shells above that have a principal value of 5 MHz or more in HSE06, and the mean is of the changes' sizes, in the principal value whose axis lies nearest to that of HSE06's largest.", "DD-PBE0": {"overlap_of_the_atoms'_spins": 0.89, "shells_with_the_same_sign_of_a": "7 of 7", "same_strongest_shell": true, "mean_change_in_the_largest_principal_value_percent": 21}, "r²SCAN": {"overlap_of_the_atoms'_spins": 0.87, "shells_with_the_same_sign_of_a": "7 of 7", "same_strongest_shell": true, "mean_change_in_the_largest_principal_value_percent": 18}, "PBEsol": {"overlap_of_the_atoms'_spins": 0.78, "shells_with_the_same_sign_of_a": "7 of 7", "same_strongest_shell": true, "mean_change_in_the_largest_principal_value_percent": 38}}, "host_crystal": {"space_group": "Fd-3m", "primitive_cell_Å": ["0.0000 2.7221 -2.7221", "-2.7221 -2.7221 0.0000", "0.0000 2.7221 2.7221"], "supercell_matrix": [[-3, -6, -3], [-3, 0, 3], [-3, 0, -3]], "nearest_image_Å": 16.3}, "run_times": ["a rough start in PBEsol or PBEsol+U, an HSE06 relaxation, and the couplings in HSE06 and then in the three other methods, and in PBEsol on a mesh, in VASP (216 atoms): 4,938 s on 32 vCPUs (Intel Xeon)."]}